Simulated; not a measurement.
{"formula": "La5Cu", "space_group": "C2/m", "property": "relaxed structure and formation energy", "method": {"name": "r²SCAN", "program": "dft", "known_error": "On alloys and other crystals with few anions or none in our tests, it missed measured formation enthalpies by 0.05 eV per atom and volumes by 1.5% on average. Its competing phases and elements may have used any of our builds. Put on one zero, their energies agreed within 0.13 meV per atom in nine of ten, but about one magnetic run in fifty ended in another state."}, "notes": ["The hull is built from a list of measured and predicted phases of these elements, in the same method. Most of those were relaxed by a learned potential and then loosely by DFT, which in a few left the potential's cell as it was.", "In our tests the cohesive energies of 22 transition metals missed by 0.4 eV per atom on average, and a compound carries its elements' errors in proportion.", "The states at the Fermi level are averaged over about 0.1 eV.", "A label such as La1 counts that element's sites, in the structure's order.", "The formation energy is relative to double hcp La and fcc Cu.", "r²SCAN can give a metal moments that are too large, or that the real one lacks, and can choose the wrong order."], "values": {"formation_energy_eV_per_atom": -0.025, "energy_above_hull_meV_per_atom": 33, "cohesive_energy_eV_per_atom": 3.95, "band_gap_eV": 0.0, "states_at_fermi_level_per_eV_per_atom": 1.14, "unenhanced_sommerfeld_coefficient_mJ_per_K2_per_mol_of_atoms": 2.69, "density_g_per_cm3": 6.26, "volume_Å3_per_atom": 33.52, "magnetic_order": "antiferromagnetic", "kind_of_order_is_decided_in_this_method": true, "net_moment_μB_per_formula_unit": 0.0, "dimensions_of_bonding": 3, "is_polar": false, "nearest_neighbours_Å": {"La–Cu": 3.06, "La–La": 3.55}, "neighbours": {"La1": "12 La at 3.63 to 3.97 Å", "La2": "2 Cu at 3.29 Å and 11 La at 3.55 to 3.98 Å", "La3": "2 Cu at 3.06 Å (76° apart) and 10 La at 3.55 to 3.89 Å", "Cu": "8 La (4 at 3.06 and 4 at 3.29 Å)"}, "shortest_distances_of_other_pairs_Å": {"Cu–Cu": 3.77}, "energy_above_that_mixture_meV_per_atom": 33}, "structure": {"cell": {"a": 12.811, "b": 3.772, "c": 8.977, "beta": 112}, "sites": [["La", "2a", 0, 0, 0], ["La", "4i", 0.3339, 0, 0.2055], ["La", "4i", 0.3671, 0, 0.6317], ["Cu", "2c", 0, 0, 0.5]], "relaxed_in": "r²SCAN", "before_relaxation": {"source": "a calculated one from the Alexandria database", "space_group": "Cm", "cell": {"a": 12.677, "b": 3.741, "c": 8.889, "beta": 111.02}, "sites": [["La", "2a", 0, 0, 0], ["La", "2a", 0.0254, 0, 0.4245], ["La", "2a", 0.2954, 0, 0.1484], ["La", "2a", 0.3279, 0, 0.5867], ["La", "2a", 0.6588, 0, 0.785], ["Cu", "2a", 0.671, 0, 0.3024]]}}, "notes_on_the_results": {"notes": ["DFT reaches this structure both by itself and after a learned potential has taken the relaxation's first steps. No distortion of lower symmetry was looked for, except any that an order of spins or orbitals brings, so the crystal may be unstable against one.", "The crystal's relaxation began in space group Cm with 6 atoms in the primitive cell, and ended within 0.03 Å of the higher symmetry of space group C2/m.", "Another structure of this formula, one from Alexandria in space group P4/mmm, lies 22 meV per atom below the crystal. That structure has a formation energy of −0.047 eV per atom and 32.8 Å³ per atom, and is listed with 6 atoms in its primitive cell. On its own mesh of k-points, that structure's gap is zero in r²SCAN."]}, "run_times": {"relaxation_and_ground_state": ["The learned potential PET-MAD, first guess at the structure, which DFT may not use (6 atoms): 12 s on 4 vCPUs (Intel Xeon).", "r²SCAN single point, 12 runs (6 atoms): from 11 s (180 k-points, light settings) to 76 s (180 k-points, spin-polarised, light settings) on 4 vCPUs, summing to 8.9 min.", "r²SCAN single point, 3 runs (12 atoms, spin-polarised, light settings): from 76 s (90 k-points) to 88 s (100 k-points) on 16 vCPUs, summing to 4.1 min.", "r²SCAN relaxation, 11 runs: from 11 s (6 atoms, 225 k-points, 5 steps) to 3.2 min (6 atoms, 225 k-points, spin-polarised, 9 steps) on 16 vCPUs, summing to 23 min.", "r²SCAN single point with band energies (6 atoms, 432 k-points, bands at 314 k-points, spin-polarised): 2.3 min on 16 vCPUs (AMD EPYC).", "Together these used 8.4 vCPU-hours."]}}